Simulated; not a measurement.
{"formula": "CoNi3Si8", "space_group": "Pm-3m", "property": "surface energy and work function", "of": {"face": "(1 1 1)", "termination": "4 Si, with CoNi3 at 0.77 Å beneath it as cut"}, "method": {"name": "r²SCAN on a slab", "program": "dft", "known_error": "In our r²SCAN tests, work functions were 0.2 eV too low on average and up to 0.7 (37 faces of 16 crystals), and five elements' mean surface energies within 21% of measurement; compounds' are untested."}, "notes": ["The slab has no spin, so any moment that Co or Ni would take up at the face is left out.", "The surface stress is rough: in our test on one face of a metal, it went from 0.8 to 1.9 N/m with the mesh and the thickness.", "The cut breaks 12.1 Ni–Si (2.32 Å), 12.1 Si–Si (2.65 Å) and 4.0 Co–Si (2.30 Å) bonds per nm², for the two new faces together.", "The slab is bare and stoichiometric. A learned potential (PET-OMat) chose its cut and starting positions, from which r²SCAN relaxed it. A reconstruction may have been missed, and no other thickness was tried."], "values": {"surface_energy_J_per_m2": 1.3, "work_function_eV": 4.83, "tensile_surface_stress_averaged_over_directions_N_per_m": 1.4, "outer_atoms_move_out_from_slab_middle_A": {"Si": -0.1}}, "structure": {"cell": {"a": 5.351}, "sites": [["Co", "1a", 0, 0, 0], ["Ni", "3c", 0, 0.5, 0.5], ["Si", "8g", 0.2481, 0.2481, 0.2481]], "relaxed_in": "r²SCAN", "starting_structure": "an ordered model of a disordered alloy, made by putting other elements into a structure from the Materials Project or the Crystallography Open Database and relaxing it with the learned potential PET-OMat", "slab": {"atoms": 48, "thickness_A": 12.4, "surface_cell": {"a": 7.57, "b": 7.57, "gamma": 60.0}}}, "ground_state": {"method": "r²SCAN", "program": "dft", "energy_above_hull_meV_per_atom": 0, "magnetic_order": "none"}, "run_times": {"this_property": ["The learned potential PET-OMat, first guess at the structure, which DFT may not use (12 atoms): 8 s on 4 vCPUs (AMD EPYC).", "The learned potential PET-OMat, screening and relaxations of candidate slabs, 3 runs (at most 112 atoms): from 37 s (1 face) to 79 s (8 faces) on 16 vCPUs (Intel Xeon), summing to 2.8 min.", "r²SCAN relaxation in a fixed cell, 4 runs (cell with vacuum): from 15 s (24 atoms, 49 k-points, 5 steps) to 25 s (36 atoms, 35 k-points, 4 steps) on 16 vCPUs (AMD EPYC), summing to 85 s.", "r²SCAN single point, 4 runs (cell with vacuum): from 14 s (24 atoms, 121 k-points) to 39 s (36 atoms, 88 k-points) on 16 vCPUs (AMD EPYC), summing to 89 s.", "r²SCAN single point, 3 runs (12 atoms): from 20 s (1,573 k-points) to 53 s (1,584 k-points) on 4 vCPUs (AMD EPYC), summing to 2.1 min.", "Together these used 99 vCPU-minutes.", "These runs were for 4 cuts of its faces together."]}}